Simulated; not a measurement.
{"formula": "RbKTl2O2", "space_group": "Cm", "property": "lattice thermal conductivity", "of": {"temperature_K": 600}, "method": {"name": "the phonons' Boltzmann equation with three-phonon, four-phonon and isotope scattering, and wave-like tunnelling between branches, on forces from r²SCAN", "program": "The DFT code, phono3py 4.13 and FourPhonon 1.3, with our own scripts for the force constants", "known_error": "In our tests near 300 K, some in PBEsol, crystals that were too anharmonic for this method or had imaginary modes came out at 0.3 to 4 times the measured value."}, "notes": ["Rb and K are ordered here on sites with like surroundings, over which a real sample may mix them at random. The conductivity is the ordered model's. Scattering by disorder is left out, so the disordered alloy's may be several times lower, above all where it mixes unlike masses.", "An element's sites are numbered in the order in which the structure lists them.", "Wavevectors q are in the reciprocal axes of the conventional cell.", "The vibrations are calculated without spin–orbit coupling, which can shift them with such heavy atoms.", "The remaining notes are on the crystal's structure and ground state.", "The gap in r²SCAN is typically 20 to 30% too narrow, by our tests."], "caution": "Some of these results are doubtful; see the notes after them.", "structure": {"cell": {"a": 13.361, "b": 3.657, "c": 6.336, "beta": 106.65}, "sites": [["Rb", "2a", 0, 0, 0], ["K", "2a", 0.2564, 0, 0.6928], ["Tl", "2a", 0.48, 0, 0.491], ["Tl", "2a", 0.7635, 0, 0.1929], ["O", "2a", 0.3709, 0, 0.1298], ["O", "2a", 0.871, 0, 0.556]], "relaxed_in": "r²SCAN", "starting_structure": "a calculated one from the Open Quantum Materials Database"}, "values": {"conductivity_W_per_m_K": null}, "ground_state": {"method": "r²SCAN", "program": "dft", "energy_above_hull_meV_per_atom": 4, "magnetic_order": "none"}, "notes_on_the_results": {"notes": ["The conductivity isn't settled, since in displacements as large as thermal motion's at 600 K the cubic forces are 38.0% of the harmonic ones, and we trust force constants of the lattice at rest only up to 30%. The fitted force constants give no imaginary phonon.", "Its phonons' widths are on average 13.6% of their frequencies, where we trust this perturbation theory only up to 8%. The solution itself came to 0.83 W/(m K), as a mean over directions. That and the figures below may be far off, and count as no values. In our tests, crystals that were too anharmonic mostly came out at 0.4 to 0.9 times their measured conductivities, but CuI at 4 times. The force constants were fitted to the forces in 244 randomly displaced supercells, with Born charges found by perturbation theory with r²SCAN.", "By direction, the solution came to 0.48 W/(m K) along a, 1.29 along b and 0.73 along c.", "The heat capacity is 1.65 MJ/(m³ K). In displacements as large as classical thermal motion's, the cubic forces are 38% of the harmonic ones. The strongest bonds set that figure, which says little of a loosely held atom. Over all the modes, most of which carry little heat, the phonons' widths are on average 13.6% of their frequencies. Four-phonon collisions make 13% of the scattering of those that carry the heat.", "Half of the heat is carried by phonons below 30 cm⁻¹, and nine tenths below 89, in a spectrum that reaches 438 and whose widest gap runs from 149 to 212. Half is carried by free paths of over 8.6 nm, in modes that hold 1.8% of the heat capacity. Half is carried by phonons that are faster than 1.4 km/s, and half by those that live longer than 5.5 ps. These medians follow whichever modes still carry the heat, so more scattering can raise them. Those figures are of the mean over directions. In the worst one, half of the heat is carried by modes that hold 0.25% of the heat capacity, and the carriers' velocities have a median component that way of 1.0 km/s, and their lifetimes a median of 14 ps. In the best, those are 2.8%, 1.1 km/s and 3.5 ps.", "By frequency, in steps of 25 cm⁻¹ from zero, the shares of the heat are 41, 36, 10, 4, 2, 1, 0, 0, 0 and 1%, with 5% above 250. By branch, counted from the lowest at each wavevector, the first 6 carry 28, 26, 27, 3, 2 and 2%, and the other 12 together 11%.", "These are the 8 modes with the largest shares of the heat on this mesh of 2,090 wavevectors, each with its number of equivalent wavevectors, its frequency, speed and lifetime, and their joint share: branch 3 at q = (0, 1/19, 0), ×2, 14 cm⁻¹, 2.8 km/s, 39 ps, 2.2%; branch 3 at q = (1/5, 0, −1/11), ×2, 15 cm⁻¹, 2.6 km/s, 36 ps, 1.8%; branch 2 at q = (1/5, 0, 0), ×2, 6 cm⁻¹, 1.2 km/s, 160 ps, 1.7%; branch 1 at q = (0, 0, 1/11), ×2, 7 cm⁻¹, 1.4 km/s, 89 ps, 1.3%; branch 3 at q = (1/5, 1/19, 0), ×4, 16 cm⁻¹, 2.4 km/s, 17 ps, 1.2%; branch 3 at q = (0, 0, 1/11), ×2, 14 cm⁻¹, 2.8 km/s, 21 ps, 1.2%; branch 3 at q = (1/5, 0, 0), ×2, 12 cm⁻¹, 2.3 km/s, 29 ps, 1.1%; branch 3 at q = (0, 1/19, 1/11), ×4, 19 cm⁻¹, 2.7 km/s, 12 ps, 1.1%. The modes nearest Γ also stand for the longer waves that the mesh misses, so their shares, and those of the lowest frequencies, depend on the mesh.", "It would be 14% higher without four-phonon scattering, the same with one isotope of each element, and 3% lower by relaxation times, which treat every collision as resisting the flow. Tunnelling between modes gives 18% of it, or 0.15 W/(m K), which is left out of the shares of the heat above. Our own correction for the longest sound waves, which phono3py's mesh samples poorly, gives 7% of the conductivity. In grains of 100 nm, whose walls scatter every phonon, it is 0.73 W/(m K), or 88% as much. That includes 0.15 W/(m K) of tunnelling, which was calculated again with the walls' scattering added to the modes' widths. Of the heat in those grains, tunnelling aside, half is carried below 33 cm⁻¹ and nine tenths below 99, and the lowest three branches carry 78%. With tunnelling, the conductivity within such a grain is 0.38 W/(m K) along a, 1.18 along b and 0.63 along c. Tunnelling isn't calculated again for the mean values without four-phonon scattering and with one isotope of each element, but is held at 0.15 W/(m K).", "By the fitted force constants, the lowest optical mode at Γ is 51 cm⁻¹, with 91% of its kinetic energy on Tl (48% on Tl2 and 43% on Tl1); and the lowest mode of the waves that double the cell, at the zone-boundary point q = (1, 0, 0), is 21 cm⁻¹, moving the atoms mostly along b, with 77% of its kinetic energy on Tl (41% on Tl1 and 36% on Tl2) and 11% on Rb. Under 40 cm⁻¹ the fit can be off by tens of cm⁻¹, and can hide a weak instability. A mode can be low because its atoms are heavy, so these shares needn't show which atom is held most loosely.", "At 600 K its phonons are strongly damped. Heat then also shifts their frequencies, which is left out, and can change the value by a third or more.", "A separate calculation of its harmonic spectrum, by frozen waves, found no imaginary mode at its own wavevectors."]}, "run_times": {"this_property": ["Drawing of randomly displaced supercells: 1 s on 4 vCPUs (Intel Xeon).", "r²SCAN single point, 238 runs: from 10 s (18 atoms, 12 k-points) to 49 s (30 atoms, 12 k-points) on 4 vCPUs (Intel Xeon), summing to 1.8 h.", "r²SCAN single point, 10 runs: from 8 s (18 atoms, 48 k-points) to 24 s (30 atoms, 32 k-points) on 16 vCPUs (Intel Xeon), summing to 2.5 min.", "r²SCAN DFPT permittivity and Born charges with their ground state (6 atoms, 120 k-points, further k-points of its own for the field's response): 16 s on 16 vCPUs (Intel Xeon).", "phono3py and FourPhonon, phonon Boltzmann transport with three-phonon scattering and randomly sampled four-phonon processes, after a fit of force constants to given forces (6 atoms, 2,090 three-phonon q-points): 4.9 min on 16 vCPUs (AMD EPYC).", "Together these used 9.1 vCPU-hours."]}}